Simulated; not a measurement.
{"formula": "CaZrSi2O7", "space_group": "C2", "property": "point defect", "of": {"defect": "Nb on Zr's site"}, "method": {"name": "r²SCAN supercell at one k-point, searched from several starting structures in PBEsol, corrected for its size, and set against HSE06's band edges", "program": "VASP 6.6.1, with our DFT code for the band edges and the permittivity, and pydefect 0.10.1 for the correction", "known_error": "Twenty donors' levels were 0.15 eV from measured ones on average, but the seven deeper than 0.1 eV were 0.4 off and the worst 1.4; formation energies were 0.5 eV off for Schottky and Frenkel pairs, nearly all in halides, and a like calculation of neutral oxygen vacancies was 0.8 eV off."}, "notes": ["Charges from +1 to −3 were calculated, in a supercell of 88 atoms whose images lie 10.5 Å apart. There, at one mean-value k-point, away from Γ, VASP relaxed 21 defect structures with PBEsol, and then, with r²SCAN, the best at each charge that the defect held. A relaxation stops, often at its first step in the second functional, once it is predicted to gain under 4 meV more in the first or 8 meV in the second, and that gain is counted. One that runs out of steps may have up to 50 meV left. The size correction (after Kumagai and Oba) uses a static permittivity of 8.8 to 15.3 by axis.", "Each charge's spin was chosen at a k-point that splits degenerate levels, and in PBEsol unless another came close there, so a higher one may be the true one. Only the nearest neighbours are listed, so longer bonds may be left out.", "The remaining notes are on the crystal's structure and ground state.", "The gap in r²SCAN is typically 20 to 30% too narrow, by our tests."], "caution": "Some of these results are doubtful; see the notes after them.", "structure": {"cell": {"a": 6.855, "b": 8.675, "c": 4.69, "beta": 101.52}, "sites": [["Ca", "2a", 0, 0, 0], ["Zr", "2a", 0, 0.6084, 0], ["Si", "4c", 0.2132, 0.2858, 0.4186], ["O", "2b", 0, 0.2338, 0.5], ["O", "4c", 0.1247, 0.7929, 0.2802], ["O", "4c", 0.1909, 0.4469, 0.2366], ["O", "4c", 0.235, 0.6464, 0.7872]], "relaxed_in": "r²SCAN", "starting_structure": "a measured one from the Crystallography Open Database"}, "values": {"stable_charges": null, "transition_levels": null}, "ground_state": {"method": "r²SCAN", "program": "our DFT code", "energy_above_hull_meV_per_atom": 9, "magnetic_order": "none"}, "notes_on_the_results": {"notes": ["The band edges are HSE06's, by our DFT code, 6.6 eV apart. Aligned by the mean electrostatic potential, HSE06's valence-band top lies 0.82 eV below r²SCAN's, and its conduction-band bottom 0.42 eV above r²SCAN's, whose gap is 5.36 eV with the supercell's settings. Unless it is said below, a deep level stays put while those edges move, so its depth changes by that edge's shift.", "The defect's levels aren't settled, since at a charge of −3 a run didn't finish or didn't settle.", "The study goes on without counting those runs of the defect, so none of the numbers below is settled. As the Fermi level rises through the gap, the defect's charge goes from +1 to 0, then −1, then −2. (+1/0) lies 4.00 eV above the valence-band top and 2.59 eV below the conduction-band bottom. (0/−1) lies 5.20 eV above the valence-band top and 1.39 eV below the conduction-band bottom. (−1/−2) lies 6.47 eV above the valence-band top and 0.13 eV below the conduction-band bottom. A missing state could only deepen the donor level.", "At a charge of +1, it has 6 O at 1.98 to 2.06 Å, where Zr had 6 O at 2.08 to 2.14 Å. At a charge of 0, with one unpaired electron and 89% of the atoms' spin on one Nb, it has 6 O at 2.02 to 2.13 Å, where Zr had 6 O at 2.08 to 2.14 Å. At a charge of −1, with two unpaired electrons and 94% of the atoms' spin on one Nb, it has 6 O at 2.13 to 2.21 Å, where Zr had 6 O at 2.08 to 2.14 Å. At a charge of −2, with three unpaired electrons and 90% of the atoms' spin on one Nb, it has 6 O at 2.21 to 2.26 Å, where Zr had 6 O at 2.08 to 2.14 Å.", "Formation energy, not settled: 0.17 eV with the Fermi level in mid-gap (−3.13 eV at the valence-band top and −0.65 eV at the conduction-band bottom), under the conditions of growth that favour the defect most, with chemical potentials, counted from the elements at 0 K, of −0.85 eV for Nb and −3.81 eV for Zr, in equilibrium with solid CaSiO₃ from the Materials Project, solid ZrSiO₄ from the Materials Project, solid SiO₂ from the Materials Project, solid CaNb₂O₆ from the Materials Project and solid CaNb₂O₄ from the Materials Project. Where the energy is below zero, the defect would form until it had moved the Fermi level. These energies put the crystal 9 meV per atom above its competing phases of other formulas, which is within the functional's error, so it is taken as level with them, which narrows the chemical potentials' range or fixes them.", "At a charge of 0 the defect can capture a hole from the valence-band top, which frees 4.00 eV. Its luminescence isn't settled, since its levels aren't, so these numbers are only for information. The atoms then move, by 2.1 amu^½ Å in mass-weighted distance, and give 1.09 eV to phonons, so the emission peaks at 2.91 eV. Of that relaxation, 0.41 eV is the correction for the cell's size, mostly for the ions' polarisation beyond it. The motion and its forces are only those within the cell. By the forces that set off that motion, the phonons' mean energy is 91 meV, and so the Huang–Rhys factor is 12. That makes the band 0.74 eV wide at half its height in the cold, and 0.76 eV at 300 K. The two states' parabolas cross 2.0 eV up, which is the classical barrier to capture without light. Any error in HSE06's gap passes into these energies.", "At a charge of −3 at least one starting structure didn't settle, or rearranged the whole cell, and is left out. Where Nb has a partly filled d or f shell, its levels are less sure, since r²SCAN misplaces such a shell. That near the conduction-band bottom, and at so high a charge, (−1/−2) may not lie in the gap at all, given the error of the correction for the cell's size."]}, "run_times": {"this_property": ["Our DFT code, r²SCAN single point (11 atoms, 75 k-points): 9 s on 4 vCPUs (AMD EPYC).", "Our DFT code, HSE06 single point with band energies (11 atoms, 36 k-points, bands at 3 k-points): 34 s on 16 vCPUs (AMD EPYC).", "Our DFT code, r²SCAN single point with band energies (11 atoms, 144 k-points, bands at 4 k-points): 11 s on 4 vCPUs (AMD EPYC).", "Our DFT code, r²SCAN DFPT Γ-point phonons, permittivity and Born charges with their ground state (11 atoms, 75 k-points, further k-points of its own for the field's response): 24 s on 16 vCPUs (AMD EPYC).", "pydefect, finite-size charge corrections, 23 runs: 2 to 3 s each on 4 vCPUs (AMD EPYC), summing to 55 s.", "Its runs, timed or not, include those on the perfect crystal, and any on an element, but not those behind its hull of competing phases."]}}